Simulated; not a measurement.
{"material": "amorphous Hf₀.₈Zr₀.₂O₁.₂₂N₀.₅₂ on GaN", "family": "amorphous insulators on GaN and silicon carbide", "design": {"channel": "GaN", "host": "Hf", "guest": "Zr", "share": 0.2, "nitrogen": 0.3}, "what": "one periodic stack of amorphous Hf₀.₈Zr₀.₂O₁.₂₂N₀.₅₂ and GaN(0001), with two interfaces", "formula": "Ga120Hf32Zr8H18N144O53", "method": "Quenched from the melt with the learned potential PET-MAD, and partly relaxed in r²SCAN with the channel's inner planes held. The barriers use this stack's line-up, HSE06 edges for the channel, and dielectric-dependent PBE0 edges for the vibrating glass. The channel is two mirrored halves, whose backs are capped with hydrogen and face each other across a gap.", "check_against_measurements": {"summary": "Barriers for holes were compared with 18 photoemission values from three groups, mostly of simple oxides on GaN. A change of insulator within one group's values was 0.63 eV off, against 1.03 eV for predicting no change, but among the metal oxides alone it was hardly better than predicting no change. Barriers for electrons failed the same check (1.6 eV off, no better than no change), and oxynitrides, the interface's own dipole and the other properties are unchecked.", "properties": {"barrier for holes": {"bar": "missed, with an error in a change of 0.63 eV, where 0.5 was allowed and predicting no change gives 1.03", "least_change_taken_as_resolved": "0.65 eV"}}, "failed": {"barrier for electrons": "an error in a change of 1.63 eV, against a bar of 0.50 and 1.60 for predicting no change"}}, "known_limit": "Against 12 measured cases on GaN and SiC, ten of this method's conduction edges were within about 0.8 eV, as often high as low. MgO's was about 3 eV too low, and that of an oxide of Al and Ti 1.5 eV too high. So a change in the barrier for electrons between insulators was no better than predicting none.", "caveats": ["By our own rule, a cell is partly crystallised if its cations' strongest Bragg peak is over half a perfect crystal's. Glassy ones have 0.15 to 0.4 of it, and some lie between.", "The hybrid's gaps of these glasses can miss those of real films by about 2 eV either way. Silica's is 9.9 eV against a measured 8.9 (Afanas'ev and Stesmans, 2000), and MgO's barriers on GaN are 2.3 eV for holes and 0.1 for electrons, against a measured 1.2 and 2.8 (Supardan and colleagues, 2019)."], "against_photoemission": "This very pair wasn't compared. In the check's HfO₂ on GaN, the barrier for holes is 0.31 eV above the median of 2 series of measurements (whose values span 1.3 eV). Nitrogen moves the valence edge, and this design may miss by another amount.", "quench_ps": 13.8, "partly_crystallised": false, "strongest_bragg_peak_of_the_cations": 0.377, "barriers_ev": {"electrons": 1.023, "holes": 0.142}, "r2scan_gap_at_one_k_point_ev": 2.216, "largest_force_left_ev_angstrom": 0.117, "structure_from_learned_potential": {"lattice_angstrom": [[9.567, 5.524, 0.0], [-9.567, 5.524, 0.0], [0.0, 0.0, 44.587]], "sites_fractional": [["Ga", 0.999, 0.4981, 0.6273], ["Ga", 0.1656, 0.8323, 0.6301], ["Ga", 0.9955, 0.9939, 0.6286], ["Ga", 0.1645, 0.3287, 0.627], ["Ga", 0.3351, 0.6676, 0.6287], ["Ga", 0.3307, 0.1617, 0.629], ["Ga", 0.5001, 0.4958, 0.6296], ["Ga", 0.6623, 0.8287, 0.6311], ["Ga", 0.4983, 0.9987, 0.6291], ["Ga", 0.6645, 0.3301, 0.6278], ["Ga", 0.832, 0.6641, 0.6302], ["Ga", 0.8299, 0.1617, 0.6296], ["N", 0.1672, 0.6651, 0.6153], ["N", 0.3313, 0.9967, 0.6147], ["N", 0.1624, 0.1616, 0.6146], ["N", 0.3332, 0.4985, 0.6158], ["N", 0.4991, 0.8313, 0.6148], ["N", 0.4977, 0.33, 0.6143], ["N", 0.6646, 0.6636, 0.6152], ["N", 0.8293, 0.9941, 0.6151], ["N", 0.6653, 0.1643, 0.6149], ["N", 0.8325, 0.4979, 0.6148], ["N", 0.9979, 0.83, 0.6147], ["N", 0.9977, 0.33, 0.6148], ["Ga", 0.1672, 0.6672, 0.571], ["Ga", 0.3331, 0.9995, 0.5711], ["Ga", 0.166, 0.1653, 0.5707], ["Ga", 0.3341, 0.5003, 0.5711], ["Ga", 0.5006, 0.8333, 0.5711], ["Ga", 0.4997, 0.3331, 0.5708], ["Ga", 0.6667, 0.6668, 0.5715], ["Ga", 0.8326, 0.9988, 0.5713], ["Ga", 0.6665, 0.1661, 0.571], ["Ga", 0.833, 0.5003, 0.5708], ["Ga", 0.9997, 0.8328, 0.5711], ["Ga", 0.9991, 0.3324, 0.5707], ["N", 0.0, 0.5, 0.5567], ["N", 0.1667, 0.8333, 0.5567], ["N", 0.0, 0.0, 0.5567], ["N", 0.1667, 0.3333, 0.5567], ["N", 0.3333, 0.6667, 0.5567], ["N", 0.3333, 0.1667, 0.5567], ["N", 0.5, 0.5, 0.5567], ["N", 0.6667, 0.8333, 0.5567], ["N", 0.5, 0.0, 0.5567], ["N", 0.6667, 0.3333, 0.5567], ["N", 0.8333, 0.6667, 0.5567], ["N", 0.8333, 0.1667, 0.5567], ["Ga", 0.0, 0.5, 0.5128], ["Ga", 0.1667, 0.8333, 0.5128], ["Ga", 0.0, 0.0, 0.5128], ["Ga", 0.1667, 0.3333, 0.5128], ["Ga", 0.3333, 0.6667, 0.5128], ["Ga", 0.3333, 0.1667, 0.5128], ["Ga", 0.5, 0.5, 0.5128], ["Ga", 0.6667, 0.8333, 0.5128], ["Ga", 0.5, 0.0, 0.5128], ["Ga", 0.6667, 0.3333, 0.5128], ["Ga", 0.8333, 0.6667, 0.5128], ["Ga", 0.8333, 0.1667, 0.5128], ["N", 0.1667, 0.6667, 0.4984], ["N", 0.3333, 1.0, 0.4984], ["N", 0.1667, 0.1667, 0.4984], ["N", 0.3333, 0.5, 0.4984], ["N", 0.5, 0.8333, 0.4984], ["N", 0.5, 0.3333, 0.4984], ["N", 0.6667, 0.6667, 0.4984], ["N", 0.8333, 1.0, 0.4984], ["N", 0.6667, 0.1667, 0.4984], ["N", 0.8333, 0.5, 0.4984], ["N", 0.0, 0.8333, 0.4984], ["N", 1.0, 0.3333, 0.4984], ["Ga", 0.1667, 0.6667, 0.4545], ["Ga", 0.3333, 1.0, 0.4545], ["Ga", 0.1667, 0.1667, 0.4545], ["Ga", 0.3333, 0.5, 0.4545], ["Ga", 0.5, 0.8333, 0.4545], ["Ga", 0.5, 0.3333, 0.4545], ["Ga", 0.6667, 0.6667, 0.4545], ["Ga", 0.8333, 1.0, 0.4545], ["Ga", 0.6667, 0.1667, 0.4545], ["Ga", 0.8333, 0.5, 0.4545], ["Ga", 0.0, 0.8333, 0.4545], ["Ga", 1.0, 0.3333, 0.4545], ["N", 0.0, 0.5, 0.4402], ["N", 0.1667, 0.8333, 0.4402], ["N", 0.0, 0.0, 0.4402], ["N", 0.1667, 0.3333, 0.4402], ["N", 0.3333, 0.6667, 0.4402], ["N", 0.3333, 0.1667, 0.4402], ["N", 0.5, 0.5, 0.4402], ["N", 0.6667, 0.8333, 0.4402], ["N", 0.5, 0.0, 0.4402], ["N", 0.6667, 0.3333, 0.4402], ["N", 0.8333, 0.6667, 0.4402], ["N", 0.8333, 0.1667, 0.4402], ["Ga", 0.0, 0.5, 0.3963], ["Ga", 0.1667, 0.8333, 0.3963], ["Ga", 0.0, 0.0, 0.3963], ["Ga", 0.1667, 0.3333, 0.3963], ["Ga", 0.3333, 0.6667, 0.3963], ["Ga", 0.3333, 0.1667, 0.3963], ["Ga", 0.5, 0.5, 0.3963], ["Ga", 0.6667, 0.8333, 0.3963], ["Ga", 0.5, 0.0, 0.3963], ["Ga", 0.6667, 0.3333, 0.3963], ["Ga", 0.8333, 0.6667, 0.3963], ["Ga", 0.8333, 0.1667, 0.3963], ["N", 0.1667, 0.6667, 0.3819], ["N", 0.3333, 1.0, 0.3819], ["N", 0.1667, 0.1667, 0.3819], ["N", 0.3333, 0.5, 0.3819], ["N", 0.5, 0.8333, 0.3819], ["N", 0.5, 0.3333, 0.3819], ["N", 0.6667, 0.6667, 0.3819], ["N", 0.8333, 1.0, 0.3819], ["N", 0.6667, 0.1667, 0.3819], ["N", 0.8333, 0.5, 0.3819], ["N", 0.0, 0.8333, 0.3819], ["N", 1.0, 0.3333, 0.3819], ["H", 0.3333, 1.0, 0.359], ["H", 0.1667, 0.1667, 0.359], ["H", 0.3333, 0.5, 0.359], ["H", 0.5, 0.8333, 0.359], ["H", 0.6667, 0.6667, 0.359], ["H", 0.6667, 0.1667, 0.359], ["H", 0.8333, 0.5, 0.359], ["H", 0.0, 0.8333, 0.359], ["H", 1.0, 0.3333, 0.359], ["Ga", 0.0022, 0.506, 0.0012], ["Ga", 0.1601, 0.8352, 0.0024], ["Ga", 0.9973, 0.0023, 0.9974], ["Ga", 0.1612, 0.3325, 0.0041], ["Ga", 0.3307, 0.6682, 0.0026], ["Ga", 0.3293, 0.1665, 0.9988], ["Ga", 0.4937, 0.4998, 1.0], ["Ga", 0.6659, 0.8331, 0.0014], ["Ga", 0.496, 0.0022, 0.002], ["Ga", 0.6658, 0.3377, 0.0002], ["Ga", 0.8257, 0.6641, 0.9946], ["Ga", 0.8296, 0.168, 0.0019], ["N", 0.1658, 0.6711, 0.0157], ["N", 0.3293, 0.0004, 0.0151], ["N", 0.1634, 0.1649, 0.0145], ["N", 0.3288, 0.501, 0.016], ["N", 0.4992, 0.8354, 0.0144], ["N", 0.4971, 0.3329, 0.0138], ["N", 0.6636, 0.6652, 0.0138], ["N", 0.8329, 0.0016, 0.0146], ["N", 0.6638, 0.1706, 0.0147], ["N", 0.8319, 0.5036, 0.013], ["N", 0.9898, 0.8318, 0.013], ["N", 0.9945, 0.3362, 0.0154], ["Ga", 0.1665, 0.6672, 0.0591], ["Ga", 0.3327, 0.0003, 0.0587], ["Ga", 0.1661, 0.1651, 0.0582], ["Ga", 0.3336, 0.5003, 0.0592], ["Ga", 0.5004, 0.8337, 0.0586], ["Ga", 0.4994, 0.333, 0.0579], ["Ga", 0.6671, 0.6662, 0.0576], ["Ga", 0.8342, 0.0001, 0.0583], ["Ga", 0.6667, 0.1678, 0.0586], ["Ga", 0.8329, 0.5013, 0.0576], ["Ga", 0.997, 0.8326, 0.0573], ["Ga", 0.999, 0.334, 0.0591], ["N", 0.0, 0.5, 0.0726], ["N", 0.1667, 0.8333, 0.0726], ["N", 0.0, 0.0, 0.0726], ["N", 0.1667, 0.3333, 0.0726], ["N", 0.3333, 0.6667, 0.0726], ["N", 0.3333, 0.1667, 0.0726], ["N", 0.5, 0.5, 0.0726], ["N", 0.6667, 0.8333, 0.0726], ["N", 0.5, 0.0, 0.0726], ["N", 0.6667, 0.3333, 0.0726], ["N", 0.8333, 0.6667, 0.0726], ["N", 0.8333, 0.1667, 0.0726], ["Ga", 0.0, 0.5, 0.1165], ["Ga", 0.1667, 0.8333, 0.1165], ["Ga", 0.0, 0.0, 0.1165], ["Ga", 0.1667, 0.3333, 0.1165], ["Ga", 0.3333, 0.6667, 0.1165], ["Ga", 0.3333, 0.1667, 0.1165], ["Ga", 0.5, 0.5, 0.1165], ["Ga", 0.6667, 0.8333, 0.1165], ["Ga", 0.5, 0.0, 0.1165], ["Ga", 0.6667, 0.3333, 0.1165], ["Ga", 0.8333, 0.6667, 0.1165], ["Ga", 0.8333, 0.1667, 0.1165], ["N", 0.1667, 0.6667, 0.1309], ["N", 0.3333, 1.0, 0.1309], ["N", 0.1667, 0.1667, 0.1309], ["N", 0.3333, 0.5, 0.1309], ["N", 0.5, 0.8333, 0.1309], ["N", 0.5, 0.3333, 0.1309], ["N", 0.6667, 0.6667, 0.1309], ["N", 0.8333, 1.0, 0.1309], ["N", 0.6667, 0.1667, 0.1309], ["N", 0.8333, 0.5, 0.1309], ["N", 0.0, 0.8333, 0.1309], ["N", 1.0, 0.3333, 0.1309], ["Ga", 0.1667, 0.6667, 0.1747], ["Ga", 0.3333, 1.0, 0.1747], ["Ga", 0.1667, 0.1667, 0.1747], ["Ga", 0.3333, 0.5, 0.1747], ["Ga", 0.5, 0.8333, 0.1747], ["Ga", 0.5, 0.3333, 0.1747], ["Ga", 0.6667, 0.6667, 0.1747], ["Ga", 0.8333, 1.0, 0.1747], ["Ga", 0.6667, 0.1667, 0.1747], ["Ga", 0.8333, 0.5, 0.1747], ["Ga", 0.0, 0.8333, 0.1747], ["Ga", 1.0, 0.3333, 0.1747], ["N", 0.0, 0.5, 0.1891], ["N", 0.1667, 0.8333, 0.1891], ["N", 0.0, 0.0, 0.1891], ["N", 0.1667, 0.3333, 0.1891], ["N", 0.3333, 0.6667, 0.1891], ["N", 0.3333, 0.1667, 0.1891], ["N", 0.5, 0.5, 0.1891], ["N", 0.6667, 0.8333, 0.1891], ["N", 0.5, 0.0, 0.1891], ["N", 0.6667, 0.3333, 0.1891], ["N", 0.8333, 0.6667, 0.1891], ["N", 0.8333, 0.1667, 0.1891], ["Ga", 0.0, 0.5, 0.233], ["Ga", 0.1667, 0.8333, 0.233], ["Ga", 0.0, 0.0, 0.233], ["Ga", 0.1667, 0.3333, 0.233], ["Ga", 0.3333, 0.6667, 0.233], ["Ga", 0.3333, 0.1667, 0.233], ["Ga", 0.5, 0.5, 0.233], ["Ga", 0.6667, 0.8333, 0.233], ["Ga", 0.5, 0.0, 0.233], ["Ga", 0.6667, 0.3333, 0.233], ["Ga", 0.8333, 0.6667, 0.233], ["Ga", 0.8333, 0.1667, 0.233], ["N", 0.1667, 0.6667, 0.2474], ["N", 0.3333, 1.0, 0.2474], ["N", 0.1667, 0.1667, 0.2474], ["N", 0.3333, 0.5, 0.2474], ["N", 0.5, 0.8333, 0.2474], ["N", 0.5, 0.3333, 0.2474], ["N", 0.6667, 0.6667, 0.2474], ["N", 0.8333, 1.0, 0.2474], ["N", 0.6667, 0.1667, 0.2474], ["N", 0.8333, 0.5, 0.2474], ["N", 0.0, 0.8333, 0.2474], ["N", 1.0, 0.3333, 0.2474], ["H", 0.3333, 1.0, 0.2702], ["H", 0.1667, 0.1667, 0.2702], ["H", 0.3333, 0.5, 0.2702], ["H", 0.5, 0.8333, 0.2702], ["H", 0.6667, 0.6667, 0.2702], ["H", 0.6667, 0.1667, 0.2702], ["H", 0.8333, 0.5, 0.2702], ["H", 0.0, 0.8333, 0.2702], ["H", 1.0, 0.3333, 0.2702], ["O", 0.8291, 0.1427, 0.67], ["Hf", 0.0252, 0.0163, 0.7579], ["O", 0.1645, 0.3312, 0.6702], ["O", 0.004, 0.4899, 0.6706], ["O", 0.7661, 0.3066, 0.8477], ["N", 0.187, 0.1563, 0.8375], ["O", 0.9499, 0.6046, 0.7943], ["Hf", 0.1683, 0.9993, 0.9335], ["N", 0.845, 0.3325, 0.7293], ["Hf", 0.4797, 0.8462, 0.6971], ["N", 0.9907, 0.1367, 0.7248], ["N", 0.8009, 0.6478, 0.9512], ["Hf", 0.7842, 0.1594, 0.8766], ["O", 0.0533, 0.5301, 0.8428], ["N", 0.3256, 0.1405, 0.9568], ["N", 0.3929, 0.0457, 0.8423], ["O", 0.3757, 0.7593, 0.8509], ["Hf", 0.8245, 0.8288, 0.9314], ["O", 0.1159, 0.2212, 0.7769], ["Hf", 0.6216, 0.3472, 0.866], ["Zr", 0.1139, 0.2796, 0.8201], ["O", 0.7213, 0.4038, 0.7819], ["O", 0.5078, 0.8439, 0.9049], ["Hf", 0.2976, 0.4814, 0.9389], ["O", 0.9626, 0.6388, 0.7232], ["Hf", 0.0116, 0.0112, 0.8617], ["Zr", 0.597, 0.5134, 0.9251], ["O", 0.5125, 0.4879, 0.6719], ["Zr", 0.6484, 0.9864, 0.9346], ["O", 0.1482, 0.8326, 0.9601], ["N", 0.4754, 0.0955, 0.7814], ["Hf", 0.7748, 0.0253, 0.8137], ["N", 0.8107, 0.209, 0.7876], ["O", 0.5096, 0.6344, 0.7315], ["O", 0.2852, 0.9087, 0.9097], ["O", 0.5883, 0.8825, 0.7925], ["O", 0.664, 0.3349, 0.6702], ["O", 0.679, 0.6421, 0.7798], ["O", 0.3318, 0.6635, 0.6732], ["O", 0.7513, 0.4979, 0.8958], ["Zr", 0.2446, 0.6105, 0.8167], ["Hf", 0.3581, 0.1711, 0.8117], ["Hf", 0.167, 0.1684, 0.6946], ["O", 0.8233, 0.1587, 0.9601], ["O", 0.7216, 0.5356, 0.8385], ["O", 0.5149, 0.0223, 0.9602], ["Zr", 0.0896, 0.4647, 0.8823], ["N", 0.6627, 0.7023, 0.9008], ["Hf", 0.4734, 0.6777, 0.8799], ["O", 0.4137, 0.4902, 0.8997], ["O", 0.944, 0.848, 0.895], ["O", 0.6793, 0.8497, 0.9592], ["O", 0.2023, 0.0183, 0.7825], ["N", 0.9102, 0.3303, 0.9064], ["Hf", 0.4912, 0.3101, 0.694], ["Hf", 0.3409, 0.0181, 0.7441], ["O", 0.3577, 0.8648, 0.7288], ["O", 0.1643, 0.1041, 0.8959], ["Hf", 0.4378, 0.9571, 0.8773], ["Hf", 0.3105, 0.2947, 0.8772], ["O", 0.9819, 0.8097, 0.767], ["Hf", 0.9917, 0.2945, 0.7515], ["O", 0.4914, 0.981, 0.6699], ["O", 0.995, 0.9928, 0.6725], ["O", 0.1388, 0.3326, 0.9627], ["N", 0.4646, 0.4909, 0.9588], ["N", 0.3257, 0.1744, 0.6706], ["N", 0.4778, 0.298, 0.9021], ["Hf", 0.6667, 0.6603, 0.6954], ["O", 0.3118, 0.6571, 0.9604], ["Zr", 0.453, 0.9421, 0.81], ["O", 0.673, 0.3465, 0.9551], ["Zr", 0.8343, 0.4598, 0.697], ["N", 0.0007, 0.0111, 0.9536], ["N", 0.8255, 0.0352, 0.9066], ["O", 0.6794, 0.4888, 0.7224], ["Zr", 0.6787, 0.8181, 0.7587], ["N", 0.6008, 0.1223, 0.901], ["O", 0.5085, 0.1794, 0.7251], ["Hf", 0.884, 0.409, 0.8111], ["N", 0.8319, 0.66, 0.6726], ["O", 0.5689, 0.654, 0.8439], ["O", 0.3742, 0.5523, 0.7945], ["O", 0.6257, 0.0112, 0.8466], ["N", 0.9415, 0.1703, 0.8456], ["Hf", 0.8247, 0.6074, 0.7588], ["N", 0.4606, 0.3415, 0.8421], ["Hf", 0.1974, 0.7167, 0.9337], ["Hf", 0.7798, 0.7135, 0.8628], ["O", 0.1451, 0.8223, 0.6706], ["O", 0.1571, 0.002, 0.7225], ["O", 0.0416, 0.6136, 0.9043], ["O", 0.1545, 0.3282, 0.9056], ["O", 0.0721, 0.4276, 0.7942], ["Hf", 0.6738, 0.2335, 0.7587], ["N", 0.1807, 0.4571, 0.7337], ["O", 0.2693, 0.607, 0.9049], ["O", 0.008, 0.8416, 0.8402], ["O", 0.4195, 0.3507, 0.7827], ["N", 0.6486, 0.8179, 0.674], ["Hf", 0.507, 0.1836, 0.935], ["N", 0.8527, 0.9563, 0.7821], ["O", 0.0233, 0.5412, 0.9597], ["N", 0.2568, 0.7808, 0.798], ["O", 0.2378, 0.4411, 0.8506], ["N", 0.8211, 0.8166, 0.7243], ["Hf", 0.5435, 0.5118, 0.8124], ["Hf", 0.9834, 0.186, 0.933], ["Hf", 0.1692, 0.4933, 0.6903], ["O", 0.3342, 0.3096, 0.7218], ["Hf", 0.8197, 0.0008, 0.6968], ["O", 0.6533, 0.9494, 0.7265], ["Hf", 0.0876, 0.8107, 0.8031], ["Hf", 0.3556, 0.4602, 0.7516], ["O", 0.8076, 0.8934, 0.846], ["Hf", 0.87, 0.4751, 0.9287], ["Hf", 0.0006, 0.8071, 0.6971]]}, "structure_after_r2scan": {"lattice_angstrom": [[9.567, 5.524, 0.0], [-9.567, 5.524, 0.0], [0.0, 0.0, 44.587]], "sites_fractional": [["Ga", 0.0019, 0.4989, 0.6273], ["Ga", 0.1684, 0.8332, 0.6299], ["Ga", 0.9991, 0.9958, 0.629], ["Ga", 0.1674, 0.33, 0.6272], ["Ga", 0.3381, 0.6687, 0.6288], ["Ga", 0.3341, 0.1632, 0.6295], ["Ga", 0.5037, 0.4971, 0.6297], ["Ga", 0.6656, 0.8301, 0.6311], ["Ga", 0.5012, 0.9995, 0.6291], ["Ga", 0.6681, 0.3313, 0.6279], ["Ga", 0.8354, 0.6657, 0.6304], ["Ga", 0.8331, 0.1627, 0.6295], ["N", 0.17, 0.6658, 0.6152], ["N", 0.3343, 0.9979, 0.6147], ["N", 0.1656, 0.1633, 0.6147], ["N", 0.3362, 0.4995, 0.6158], ["N", 0.5015, 0.8322, 0.6147], ["N", 0.5011, 0.3313, 0.6144], ["N", 0.6675, 0.6646, 0.6152], ["N", 0.8328, 0.9954, 0.615], ["N", 0.6681, 0.1652, 0.6148], ["N", 0.8357, 0.499, 0.6147], ["N", 0.0011, 0.8318, 0.6147], ["N", 0.0006, 0.3311, 0.6146], ["Ga", 0.1675, 0.6673, 0.5711], ["Ga", 0.3334, 0.9997, 0.5713], ["Ga", 0.1662, 0.1654, 0.571], ["Ga", 0.3345, 0.5005, 0.5713], ["Ga", 0.5008, 0.8335, 0.5712], ["Ga", 0.4999, 0.3332, 0.571], ["Ga", 0.667, 0.6669, 0.5717], ["Ga", 0.8329, 0.9988, 0.5715], ["Ga", 0.6667, 0.1662, 0.5711], ["Ga", 0.8333, 0.5004, 0.571], ["Ga", 0.9998, 0.8331, 0.5713], ["Ga", 0.9994, 0.3325, 0.5709], ["N", 0.0, 0.5, 0.5567], ["N", 0.1667, 0.8333, 0.5567], ["N", 0.0, 0.0, 0.5567], ["N", 0.1667, 0.3333, 0.5567], ["N", 0.3333, 0.6667, 0.5567], ["N", 0.3333, 0.1667, 0.5567], ["N", 0.5, 0.5, 0.5567], ["N", 0.6667, 0.8333, 0.5567], ["N", 0.5, 0.0, 0.5567], ["N", 0.6667, 0.3333, 0.5567], ["N", 0.8333, 0.6667, 0.5567], ["N", 0.8333, 0.1667, 0.5567], ["Ga", 0.0, 0.5, 0.5128], ["Ga", 0.1667, 0.8333, 0.5128], ["Ga", 0.0, 0.0, 0.5128], ["Ga", 0.1667, 0.3333, 0.5128], ["Ga", 0.3333, 0.6667, 0.5128], ["Ga", 0.3333, 0.1667, 0.5128], ["Ga", 0.5, 0.5, 0.5128], ["Ga", 0.6667, 0.8333, 0.5128], ["Ga", 0.5, 0.0, 0.5128], ["Ga", 0.6667, 0.3333, 0.5128], ["Ga", 0.8333, 0.6667, 0.5128], ["Ga", 0.8333, 0.1667, 0.5128], ["N", 0.1667, 0.6667, 0.4984], ["N", 0.3333, 1.0, 0.4984], ["N", 0.1667, 0.1667, 0.4984], ["N", 0.3333, 0.5, 0.4984], ["N", 0.5, 0.8333, 0.4984], ["N", 0.5, 0.3333, 0.4984], ["N", 0.6667, 0.6667, 0.4984], ["N", 0.8333, 1.0, 0.4984], ["N", 0.6667, 0.1667, 0.4984], ["N", 0.8333, 0.5, 0.4984], ["N", 0.0, 0.8333, 0.4984], ["N", 1.0, 0.3333, 0.4984], ["Ga", 0.1667, 0.6667, 0.4545], ["Ga", 0.3333, 1.0, 0.4545], ["Ga", 0.1667, 0.1667, 0.4545], ["Ga", 0.3333, 0.5, 0.4545], ["Ga", 0.5, 0.8333, 0.4545], ["Ga", 0.5, 0.3333, 0.4545], ["Ga", 0.6667, 0.6667, 0.4545], ["Ga", 0.8333, 1.0, 0.4545], ["Ga", 0.6667, 0.1667, 0.4545], ["Ga", 0.8333, 0.5, 0.4545], ["Ga", 0.0, 0.8333, 0.4545], ["Ga", 1.0, 0.3333, 0.4545], ["N", 0.0, 0.5, 0.4402], ["N", 0.1667, 0.8333, 0.4402], ["N", 0.0, 0.0, 0.4402], ["N", 0.1667, 0.3333, 0.4402], ["N", 0.3333, 0.6667, 0.4402], ["N", 0.3333, 0.1667, 0.4402], ["N", 0.5, 0.5, 0.4402], ["N", 0.6667, 0.8333, 0.4402], ["N", 0.5, 0.0, 0.4402], ["N", 0.6667, 0.3333, 0.4402], ["N", 0.8333, 0.6667, 0.4402], ["N", 0.8333, 0.1667, 0.4402], ["Ga", 0.0, 0.5, 0.3963], ["Ga", 0.1667, 0.8333, 0.3963], ["Ga", 0.0, 0.0, 0.3963], ["Ga", 0.1667, 0.3333, 0.3963], ["Ga", 0.3333, 0.6667, 0.3963], ["Ga", 0.3333, 0.1667, 0.3963], ["Ga", 0.5, 0.5, 0.3963], ["Ga", 0.6667, 0.8333, 0.3963], ["Ga", 0.5, 0.0, 0.3963], ["Ga", 0.6667, 0.3333, 0.3963], ["Ga", 0.8333, 0.6667, 0.3963], ["Ga", 0.8333, 0.1667, 0.3963], ["N", 0.1667, 0.6667, 0.3819], ["N", 0.3333, 1.0, 0.3819], ["N", 0.1667, 0.1667, 0.3819], ["N", 0.3333, 0.5, 0.3819], ["N", 0.5, 0.8333, 0.3819], ["N", 0.5, 0.3333, 0.3819], ["N", 0.6667, 0.6667, 0.3819], ["N", 0.8333, 1.0, 0.3819], ["N", 0.6667, 0.1667, 0.3819], ["N", 0.8333, 0.5, 0.3819], ["N", 0.0, 0.8333, 0.3819], ["N", 1.0, 0.3333, 0.3819], ["H", 0.3333, 1.0, 0.359], ["H", 0.1667, 0.1667, 0.359], ["H", 0.3333, 0.5, 0.359], ["H", 0.5, 0.8333, 0.359], ["H", 0.6667, 0.6667, 0.359], ["H", 0.6667, 0.1667, 0.359], ["H", 0.8333, 0.5, 0.359], ["H", 0.0, 0.8333, 0.359], ["H", 1.0, 0.3333, 0.359], ["Ga", 0.0055, 0.5073, 0.0007], ["Ga", 0.1634, 0.8361, 0.0019], ["Ga", 0.0016, 0.004, 0.9971], ["Ga", 0.1647, 0.3339, 0.0039], ["Ga", 0.3338, 0.6694, 0.0024], ["Ga", 0.3331, 0.1673, 0.9982], ["Ga", 0.4974, 0.5012, 0.9998], ["Ga", 0.6696, 0.8349, 0.0009], ["Ga", 0.5001, 0.0038, 0.0015], ["Ga", 0.6698, 0.3392, 0.9997], ["Ga", 0.829, 0.666, 0.9945], ["Ga", 0.8335, 0.1693, 0.0014], ["N", 0.1688, 0.6722, 0.0156], ["N", 0.3329, 0.001, 0.0149], ["N", 0.1676, 0.1667, 0.0144], ["N", 0.332, 0.5024, 0.0159], ["N", 0.5027, 0.8369, 0.0142], ["N", 0.501, 0.3341, 0.0136], ["N", 0.6666, 0.667, 0.0138], ["N", 0.8362, 0.0032, 0.0145], ["N", 0.6676, 0.1721, 0.0145], ["N", 0.8353, 0.5048, 0.013], ["N", 0.9938, 0.8334, 0.013], ["N", 0.9979, 0.3375, 0.0153], ["Ga", 0.1667, 0.6674, 0.0589], ["Ga", 0.333, 0.0004, 0.0583], ["Ga", 0.1665, 0.1652, 0.058], ["Ga", 0.3338, 0.5004, 0.059], ["Ga", 0.5008, 0.834, 0.0584], ["Ga", 0.4998, 0.333, 0.0576], ["Ga", 0.6675, 0.6665, 0.0575], ["Ga", 0.8346, 0.0003, 0.058], ["Ga", 0.667, 0.168, 0.0584], ["Ga", 0.8333, 0.5015, 0.0574], ["Ga", 0.9974, 0.8328, 0.0571], ["Ga", 0.9992, 0.3341, 0.0588], ["N", 0.0, 0.5, 0.0726], ["N", 0.1667, 0.8333, 0.0726], ["N", 0.0, 0.0, 0.0726], ["N", 0.1667, 0.3333, 0.0726], ["N", 0.3333, 0.6667, 0.0726], ["N", 0.3333, 0.1667, 0.0726], ["N", 0.5, 0.5, 0.0726], ["N", 0.6667, 0.8333, 0.0726], ["N", 0.5, 0.0, 0.0726], ["N", 0.6667, 0.3333, 0.0726], ["N", 0.8333, 0.6667, 0.0726], ["N", 0.8333, 0.1667, 0.0726], ["Ga", 0.0, 0.5, 0.1165], ["Ga", 0.1667, 0.8333, 0.1165], ["Ga", 0.0, 0.0, 0.1165], ["Ga", 0.1667, 0.3333, 0.1165], ["Ga", 0.3333, 0.6667, 0.1165], ["Ga", 0.3333, 0.1667, 0.1165], ["Ga", 0.5, 0.5, 0.1165], ["Ga", 0.6667, 0.8333, 0.1165], ["Ga", 0.5, 0.0, 0.1165], ["Ga", 0.6667, 0.3333, 0.1165], ["Ga", 0.8333, 0.6667, 0.1165], ["Ga", 0.8333, 0.1667, 0.1165], ["N", 0.1667, 0.6667, 0.1309], ["N", 0.3333, 1.0, 0.1309], ["N", 0.1667, 0.1667, 0.1309], ["N", 0.3333, 0.5, 0.1309], ["N", 0.5, 0.8333, 0.1309], ["N", 0.5, 0.3333, 0.1309], ["N", 0.6667, 0.6667, 0.1309], ["N", 0.8333, 1.0, 0.1309], ["N", 0.6667, 0.1667, 0.1309], ["N", 0.8333, 0.5, 0.1309], ["N", 0.0, 0.8333, 0.1309], ["N", 1.0, 0.3333, 0.1309], ["Ga", 0.1667, 0.6667, 0.1747], ["Ga", 0.3333, 1.0, 0.1747], ["Ga", 0.1667, 0.1667, 0.1747], ["Ga", 0.3333, 0.5, 0.1747], ["Ga", 0.5, 0.8333, 0.1747], ["Ga", 0.5, 0.3333, 0.1747], ["Ga", 0.6667, 0.6667, 0.1747], ["Ga", 0.8333, 1.0, 0.1747], ["Ga", 0.6667, 0.1667, 0.1747], ["Ga", 0.8333, 0.5, 0.1747], ["Ga", 0.0, 0.8333, 0.1747], ["Ga", 1.0, 0.3333, 0.1747], ["N", 0.0, 0.5, 0.1891], ["N", 0.1667, 0.8333, 0.1891], ["N", 0.0, 0.0, 0.1891], ["N", 0.1667, 0.3333, 0.1891], ["N", 0.3333, 0.6667, 0.1891], ["N", 0.3333, 0.1667, 0.1891], ["N", 0.5, 0.5, 0.1891], ["N", 0.6667, 0.8333, 0.1891], ["N", 0.5, 0.0, 0.1891], ["N", 0.6667, 0.3333, 0.1891], ["N", 0.8333, 0.6667, 0.1891], ["N", 0.8333, 0.1667, 0.1891], ["Ga", 0.0, 0.5, 0.233], ["Ga", 0.1667, 0.8333, 0.233], ["Ga", 0.0, 0.0, 0.233], ["Ga", 0.1667, 0.3333, 0.233], ["Ga", 0.3333, 0.6667, 0.233], ["Ga", 0.3333, 0.1667, 0.233], ["Ga", 0.5, 0.5, 0.233], ["Ga", 0.6667, 0.8333, 0.233], ["Ga", 0.5, 0.0, 0.233], ["Ga", 0.6667, 0.3333, 0.233], ["Ga", 0.8333, 0.6667, 0.233], ["Ga", 0.8333, 0.1667, 0.233], ["N", 0.1667, 0.6667, 0.2474], ["N", 0.3333, 1.0, 0.2474], ["N", 0.1667, 0.1667, 0.2474], ["N", 0.3333, 0.5, 0.2474], ["N", 0.5, 0.8333, 0.2474], ["N", 0.5, 0.3333, 0.2474], ["N", 0.6667, 0.6667, 0.2474], ["N", 0.8333, 1.0, 0.2474], ["N", 0.6667, 0.1667, 0.2474], ["N", 0.8333, 0.5, 0.2474], ["N", 0.0, 0.8333, 0.2474], ["N", 1.0, 0.3333, 0.2474], ["H", 0.3333, 1.0, 0.2702], ["H", 0.1667, 0.1667, 0.2702], ["H", 0.3333, 0.5, 0.2702], ["H", 0.5, 0.8333, 0.2702], ["H", 0.6667, 0.6667, 0.2702], ["H", 0.6667, 0.1667, 0.2702], ["H", 0.8333, 0.5, 0.2702], ["H", 0.0, 0.8333, 0.2702], ["H", 1.0, 0.3333, 0.2702], ["O", 0.8384, 0.147, 0.6697], ["Hf", 0.0323, 0.0173, 0.7582], ["O", 0.1712, 0.3354, 0.6701], ["O", 0.0099, 0.4926, 0.6702], ["O", 0.7766, 0.3109, 0.8472], ["N", 0.1967, 0.16, 0.8375], ["O", 0.9622, 0.6077, 0.794], ["Hf", 0.1755, 0.001, 0.933], ["N", 0.8556, 0.3365, 0.729], ["Hf", 0.4887, 0.8486, 0.6969], ["N", 0.9998, 0.1391, 0.7247], ["N", 0.8079, 0.6518, 0.9514], ["Hf", 0.7933, 0.1629, 0.876], ["O", 0.0649, 0.5337, 0.8425], ["N", 0.3327, 0.1426, 0.9563], ["N", 0.3967, 0.0437, 0.8417], ["O", 0.3864, 0.7619, 0.8502], ["Hf", 0.8329, 0.8317, 0.9313], ["O", 0.1239, 0.2228, 0.7766], ["Hf", 0.6337, 0.3533, 0.8657], ["Zr", 0.1263, 0.2838, 0.8197], ["O", 0.7325, 0.4066, 0.7817], ["O", 0.5183, 0.8477, 0.9045], ["Hf", 0.3058, 0.486, 0.9388], ["O", 0.9707, 0.6427, 0.723], ["Hf", 0.0218, 0.0166, 0.8618], ["Zr", 0.606, 0.5175, 0.925], ["O", 0.5215, 0.4909, 0.6716], ["Zr", 0.6579, 0.9908, 0.9339], ["O", 0.1556, 0.8349, 0.9599], ["N", 0.4833, 0.0994, 0.7811], ["Hf", 0.7839, 0.0282, 0.8135], ["N", 0.8216, 0.213, 0.7869], ["O", 0.5172, 0.6368, 0.7309], ["O", 0.2941, 0.9124, 0.9093], ["O", 0.598, 0.8871, 0.7918], ["O", 0.6727, 0.3382, 0.6699], ["O", 0.6874, 0.6428, 0.7792], ["O", 0.3382, 0.6654, 0.6729], ["O", 0.7628, 0.504, 0.8958], ["Zr", 0.2547, 0.615, 0.816], ["Hf", 0.3672, 0.1732, 0.8117], ["Hf", 0.1757, 0.1741, 0.6952], ["O", 0.8332, 0.1631, 0.9598], ["O", 0.7319, 0.5398, 0.8382], ["O", 0.5234, 0.0251, 0.96], ["Zr", 0.101, 0.4682, 0.8818], ["N", 0.6725, 0.706, 0.9005], ["Hf", 0.484, 0.6813, 0.8796], ["O", 0.4236, 0.4948, 0.8999], ["O", 0.9541, 0.8531, 0.8952], ["O", 0.6866, 0.8533, 0.959], ["O", 0.2093, 0.0203, 0.7825], ["N", 0.9202, 0.3336, 0.9056], ["Hf", 0.5006, 0.3123, 0.6943], ["Hf", 0.3482, 0.0202, 0.7438], ["O", 0.3652, 0.8679, 0.7282], ["O", 0.1747, 0.1104, 0.8961], ["Hf", 0.4462, 0.9589, 0.8766], ["Hf", 0.3215, 0.3, 0.8772], ["O", 0.9888, 0.8109, 0.7674], ["Hf", 0.0005, 0.2973, 0.7513], ["O", 0.5011, 0.9838, 0.6697], ["O", 0.0037, 0.9977, 0.6723], ["O", 0.148, 0.3371, 0.9627], ["N", 0.4732, 0.4965, 0.9586], ["N", 0.334, 0.1785, 0.6709], ["N", 0.4899, 0.3045, 0.9018], ["Hf", 0.6745, 0.6636, 0.6952], ["O", 0.3182, 0.6602, 0.9605], ["Zr", 0.4624, 0.946, 0.8095], ["O", 0.6795, 0.3491, 0.9549], ["Zr", 0.8426, 0.4634, 0.6971], ["N", 0.0098, 0.0146, 0.9536], ["N", 0.8346, 0.0395, 0.9064], ["O", 0.6881, 0.4912, 0.7221], ["Zr", 0.6864, 0.8195, 0.7585], ["N", 0.6093, 0.1265, 0.9004], ["O", 0.5169, 0.1795, 0.7248], ["Hf", 0.8952, 0.4124, 0.8108], ["N", 0.8401, 0.6636, 0.6725], ["O", 0.5802, 0.6584, 0.8437], ["O", 0.3859, 0.5581, 0.7941], ["O", 0.6331, 0.0147, 0.8462], ["N", 0.9522, 0.1771, 0.8451], ["Hf", 0.8349, 0.6089, 0.7591], ["N", 0.4712, 0.3438, 0.8419], ["Hf", 0.2064, 0.7205, 0.9331], ["Hf", 0.7912, 0.7192, 0.8622], ["O", 0.1523, 0.8254, 0.6702], ["O", 0.1639, 0.0044, 0.7225], ["O", 0.0503, 0.6148, 0.9043], ["O", 0.1646, 0.3333, 0.9056], ["O", 0.0836, 0.4318, 0.7939], ["Hf", 0.683, 0.2363, 0.7586], ["N", 0.1901, 0.4587, 0.7331], ["O", 0.2796, 0.6122, 0.9047], ["O", 0.0122, 0.8434, 0.84], ["O", 0.4273, 0.3536, 0.7827], ["N", 0.656, 0.8212, 0.6737], ["Hf", 0.5149, 0.1866, 0.9346], ["N", 0.8593, 0.9571, 0.782], ["O", 0.0294, 0.5426, 0.9595], ["N", 0.2664, 0.7849, 0.7971], ["O", 0.2503, 0.4451, 0.8505], ["N", 0.83, 0.8214, 0.7239], ["Hf", 0.5526, 0.5152, 0.8122], ["Hf", 0.9937, 0.19, 0.9327], ["Hf", 0.1752, 0.4967, 0.6903], ["O", 0.3452, 0.3121, 0.7219], ["Hf", 0.8278, 0.006, 0.6969], ["O", 0.6609, 0.9523, 0.7263], ["Hf", 0.0964, 0.8136, 0.8031], ["Hf", 0.3646, 0.4634, 0.7515], ["O", 0.8169, 0.8999, 0.8464], ["Hf", 0.8791, 0.4756, 0.928], ["Hf", 0.0095, 0.8119, 0.6972]]}, "definitions": "The barrier for holes is the channel's valence edge less the insulator's, and that for electrons is the insulator's conduction edge less the channel's. By our own rule, the glass's valence edge passes over one filled level for every 20 anions, which in oxides usually puts it 0.2 to 0.7 eV under the highest, and with nitrogen can put it further. Its conduction edge passes over up to as many empty levels that are spread over fewer than ten atoms.", "run_times": ["r²SCAN and HSE06 on the channel's crystal (4 atoms): 11 s on 16 vCPUs (Intel Xeon).", "melt, quench and vibrations of the glass with PET-MAD, 6 runs (96 atoms): 1,686 to 1,730 s each on 4 vCPUs (AMD EPYC).", "r²SCAN relaxation of the glass in the DFT code, 6 runs (96 atoms): 181 to 949 s each on 16 vCPUs (AMD EPYC, Intel Xeon).", "levels of the glass in the DFT code, once with HSE06 and twice with dielectric-dependent PBE0, 6 runs (96 atoms): 407 to 654 s each on 16 vCPUs (AMD EPYC, Intel Xeon).", "melt and quench of the insulator on the channel with PET-MAD, 10 runs (285 atoms): 857 to 1,638 s each on 16 vCPUs (AMD EPYC, Intel Xeon).", "r²SCAN relaxation of the stack in the DFT code, 10 runs (375 atoms): 457 to 1,540 s each on 16 vCPUs (Intel Xeon)."]}